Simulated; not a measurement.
{"formula": "Mg2Ni9P3", "space_group": "C2/c", "property": "orbital make-up of the electronic states", "method": {"name": "r²SCAN, with Löwdin's projections of the states", "program": "our DFT code", "known_error": "In our tests on 61 crystals, our DFT code and VASP agreed within 0.05 eV on a centre and 1 point on a share nine times in ten, but another choice of orbitals often changes a share by 10 to 60% of itself, and typically moves a centre by 0.1 eV, or by 0.3 for an early metal's d and 0.7 for a metal's p."}, "notes": ["Our DFT code projects the states on free atoms' orbitals, made orthogonal by Löwdin's method, and our own script averages over energy, so counts and shares are approximate.", "A shell's centre is the mean energy of the middle 80% of its filled states, over all its element's atoms, and its marks are the means around their 10% and 90% points. Its count includes its share of the bonds, so a formally empty shell has one too.", "Energies are from the Fermi level, and states are counted down to −12 eV, or −17 for P 3p. A shell may have gaps between its marks, so its centre is a mean and needn't be a level. Weight in a distant band can pull a mark far out, and the centre too.", "Densities of states are of both spins, and are converged to about 5%, except beside narrow peaks and in dips. Those at the Fermi level are averaged over about 0.1 eV, so beside a steep edge they take in its tail.", "The rest of the states lies in shells that aren't named, such as most elements' outer s, or in no orbital, as between the atoms. Most metals' empty p shells aren't projected on, so their neighbours' counts and shares take in part of that weight."], "values": {"filled_shells": {"Ni 3d": {"electrons_per_atom": 8.9, "centre_eV": -2.2, "lower_mark_eV": -4.1, "upper_mark_eV": -0.8}, "P 3p": {"electrons_per_atom": 3.9, "centre_eV": -5.91, "lower_mark_eV": -7.7, "upper_mark_eV": -2.3}}, "states_at_the_fermi_level_per_eV_per_atom": 0.54, "mean_states_per_eV_per_atom_in_ranges_from_the_fermi_level": {"−1.5 to 0 eV": 1.32, "−0.3 to 0 eV": 0.63, "0 to 0.3 eV": 0.46, "0 to 1.5 eV": 0.36}, "shares_at_the_fermi_level_percent": {"Ni 3d": 72, "P 3p": 14, "the rest": 14}, "states_at_the_fermi_level_per_eV_per_atom_of_its_element": {"Ni 3d": 0.61, "P 3p": 0.35}}, "structure": {"cell": {"a": 11.833, "b": 6.649, "c": 9.028, "beta": 115.9}, "sites": [["Mg", "8f", 0.1743, 0.0817, 0.247], ["Ni", "4e", 0, 0.3466, 0.25], ["Ni", "8f", 0.0561, 0.0676, 0.9176], ["Ni", "8f", 0.0982, 0.4083, 0.0417], ["Ni", "8f", 0.1044, 0.3204, 0.7494], ["Ni", "8f", 0.2287, 0.4129, 0.4321], ["P", "4c", 0.25, 0.25, 0], ["P", "8f", 0.0896, 0.2438, 0.5078]], "relaxed_in": "r²SCAN", "starting_structure": "a calculated one from the Alexandria database"}, "ground_state": {"method": "r²SCAN", "program": "our DFT code", "energy_above_hull_meV_per_atom": 31, "magnetic_order": "none"}, "notes_on_the_results": {"notes": ["Within 1.5 eV of the Fermi level the density of states, per eV and atom and averaged over about 0.1 eV, is highest (2.48) at −1.40 eV. Within 1.5 eV of the Fermi level it is lowest (0.25) at +1.30 eV."]}, "run_times": {"this_property": ["Our DFT code, r²SCAN single point with density of states (28 atoms, 7×7×7 k-mesh, 13×13×13 k-mesh for the density of states): 11 min on 16 vCPUs (Intel Xeon)."]}}